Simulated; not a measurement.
{"formula": "CaBiO2Cl", "space_group": "P2_1/m", "property": "barrier to an ion's migration", "of": {"ion": "Cl", "charge": -1, "mechanism": "interstitial", "path": "the easiest"}, "method": {"name": "r²SCAN in a supercell, on paths from nudged elastic bands in the learned potential PET-MAD", "program": "The DFT code, with UPET 0.3.1 and ASE 3.30 for the paths", "known_error": "For insulators' own interstitials we have compared only four barriers with measurements, and plain r²SCAN was 0.2 to 0.4 eV too low for F in three fluorites, and 0.06 for Ag in AgBr."}, "notes": ["The barrier is the least energy, above the lowest form of one isolated interstitial, at which the hops that were found join into an endless path. The energy to make the interstitial, its binding to other defects, and zero-point motion are left out.", "The supercell has 60 atoms and repeats every 8.7 Å, with the crystal's lattice held. The interstitial is made by adding Cl⁻, against a uniform background charge, so no polaron goes with it.", "The potential's own figures, the hops' lengths, the neighbours at the saddle and the size corrections come from structures that the learned potential PET-MAD relaxed and DFT didn't. The potential was trained on r²SCAN, and has no notion of charge.", "Each energy has its own size correction, for the strain between the defect and its periodic copies, which the potential finds in a cell of 240 atoms.", "The search follows a limited number of forms and hops, and can miss a lower path.", "Fixed settings of the search for hops, unless a run says otherwise: BFGS relaxes the defect's forms to 0.015 eV/Å or for 150 steps, whichever comes first. Each hop is first relaxed halfway along, in up to 5 of the roomiest ways past the atoms in between. Only hops that may bear on a barrier, and a few more, get a band, by one of those ways. Another way gets one only if its middle lies below that band's top, so a lower way can be missed. A band starts with 5 to 9 images between its ends, and has springs of 1 eV/Å² and the improved tangent. FIRE moves it to 0.3 eV/Å or for 25 steps, and then, with its top image climbing and looser limits for the others, to 0.04 eV/Å or for 80 steps. A band that passes a resting place is split there. A top image that hasn't settled is then moved on its own, by BFGS. A hop is given up if its ends relax to other places, if over 0.12 eV/Å is left on its top image, or if an atom jumps over 2.2 Å between images. In a larger cell BFGS relaxes each form and saddle to 0.01 eV/Å or for 110 steps, with a saddle kept from moving along its unstable mode, or along its band if none is found. It counts as lost there if its fastest atom's distance to one of its 4 nearest neighbours changes by over 0.3 Å. Any band still running 120 minutes into the search is stopped, and so is any relaxation at 180 minutes.", "Fixed settings of the denser bands in PET-MAD: up to 12 hops that still have no saddle, and may decide the easiest path or the barrier that was asked for, get such bands from two starts, and keep the lower. Those have 7 to 35 images between their ends, whatever number the run has set, and springs of 5 eV/Å². FIRE moves them whole for up to 250 steps, and only then do their top images climb, by BFGS. They are given up 220 minutes into the search, and in this potential the search's other two limits on time are 180 minutes longer than usual.", "Fixed settings of DFT's correction of a hop: it takes up to 10 quasi-Newton steps, which start from the potential's force constants and move no atom over 0.2 Å. They end once the next is predicted to change the energy by under 0.02 eV, or 0.06 after the last that is allowed, and that change is added. A saddle whose first forces reach 0.15 eV/Å (rms) is also tested by a step off it, if any step is left.", "The values leave out spin–orbit coupling.", "The remaining notes are on the crystal's structure and ground state.", "With spin–orbit coupling a gap in r²SCAN is usually too narrow, so it needn't be nearer the real one than the gap without."], "structure": {"cell": {"a": 6.432, "b": 4.106, "c": 7.758, "beta": 104.89}, "sites": [["Ca", "2e", 0.1727, 0.25, 0.4219], ["Bi", "2e", 0.1769, 0.25, 0.9076], ["O", "2e", 0.9725, 0.25, 0.098], ["O", "2e", 0.9906, 0.25, 0.6454], ["Cl", "2e", 0.5593, 0.25, 0.3187]], "relaxed_in": "r²SCAN", "starting_structure": "a calculated one from the Materials Project"}, "values": {"barrier_eV": 0.01, "path_crosses_the_crystal": "along b", "hops_calculated_in_DFT": [{"between": "form A and form B", "length_Å": 0.88, "saddle_above_the_lowest_form_eV": 0.0}, {"between": "form A and form A", "atoms_move_by_Å": [0.76, 0.76], "saddle_above_the_lowest_form_eV": 0.01}], "energy_above_the_lowest_form_eV": {"form B": 0.0, "form A": 0.0}, "neighbours_of_the_ion_that_moves_farthest": {"at_the_limiting_saddle": "3 Ca at 2.87 to 3.35 Å and 3 Bi at 3.12 to 3.56 Å", "nearest_other_atom_there": "Cl at 3.05 Å", "nearest_Ca_there_had_they_not_moved": "2.92 to 3.45 Å"}, "size_correction_in_the_barrier_eV": 0.02, "by_the_learned_potential_alone": {"barrier_eV": 0.02, "energies_along_the_limiting_hop_without_size_correction_eV": [0.0, 0.0, 0.01, 0.01, 0.01, 0.01, 0.0], "limiting_hop_bows_by_Å": 0.0}}, "ground_state": {"method": "r²SCAN", "program": "dft", "energy_above_hull_meV_per_atom": 0, "magnetic_order": "none"}, "notes_on_the_results": {"notes": ["As the potential relaxes it, without DFT, the interstitial can rest in several forms. Form A is a pair of Cl atoms 3.12 Å apart, in place of one on a site of Cl. Form B, which is as low, is spread out, with 3 Cl atoms off their sites in place of 2, whose sites span 4.11 Å.", "For the lowest interstitial, the limiting saddle, the other form and the other saddle, DFT's energy is that of a structure which the potential relaxed and DFT didn't, since DFT's forces on it were already small.", "On the potential's interstitial and saddle, r²SCAN found forces of 0.06 eV/Å (rms), for which the change from relaxing, under 0.02 eV, was only estimated.", "Of 40 candidate hops, the potential has a finished band for 24. The search dropped 2 of the 40 beforehand, for lying over about 5 eV halfway or for sliding to another resting place. With no correction for the cell's size, it has the limiting hop's top at 0.01 eV. The lowest hops that this calculation left to the potential are one from form A to form A, in which 3 atoms move together, by 3.49, 2.12 and 2.12 Å, with its top at 0.65 eV; one from form B to form B, in which 5 atoms move, but not in step, by 3.69, 2.35, 0.88, 0.83 and 0.83 Å, at 0.65 eV; one from form A to form A, in which 4 atoms move, but not in step, by 3.33, 2.54, 2.12 and 1.38 Å, at 0.65 eV. Those with no finished band include one from form A to form B, in which 5 atoms move, by 5.93, 3.47, 1.38, 0.88 and 0.83 Å, whose roughly relaxed middle lies at 3.19 eV.", "By the potential alone, on structures that it relaxed and with its size corrections, joining hops into one network in the bc plane takes 1.4 eV more than its own easiest path.", "No barrier is given for all three directions, since the search in the learned potential failed to reach the saddle of a hop that may decide the barrier, and a second search, in PET-OMat, gave no sound path either.", "In the supercell the potential has 0.01 eV for the saddle that limits its own easiest path, and on the same structures, with no atom moved, a second potential, PET-OMat, has −0.02 eV.", "The remaining notes are on the crystal's structure and ground state.", "Without spin–orbit coupling, a wide gap in r²SCAN of an oxide of Bi is typically within about 10% of the measured edge of absorption."]}, "run_times": {"this_property": ["The learned potential PET-MAD, relaxations and nudged elastic bands for an interstitial's hops, then single points of the smaller cell in PET-OMat (61 atoms, at least 24 paths, minima and saddles relaxed again with 241 atoms): 62 min on 16 vCPUs (AMD EPYC).", "The learned potential PET-MAD, finite-difference Hessian to precondition DFT's steps, 4 runs (61 atoms): 36 s each on 4 vCPUs (AMD EPYC), summing to 2.4 min.", "r²SCAN single point, 4 runs (61 atoms, 1 k-point, charged cell): 40 to 45 s each on 4 vCPUs (Intel Xeon), summing to 2.9 min.", "Together these used 17 vCPU-hours."]}}